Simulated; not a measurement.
{"formula": "C5H8O3S2", "space_group": "P2_1/c", "property": "orbital make-up of the electronic states", "method": {"name": "r²SCAN+rVV10, with Löwdin's projections of the states", "program": "our DFT code", "known_error": "In our tests on 61 crystals, our DFT code and VASP agreed within 0.05 eV on a centre and 1 point on a share nine times in ten, but another choice of orbitals often changes a share by 10 to 60% of itself, and typically moves a centre by 0.1 eV, or by 0.3 for an early metal's d and 0.7 for a metal's p."}, "notes": ["Our DFT code projects the states on free atoms' orbitals, made orthogonal by Löwdin's method, and our own script averages over energy, so counts and shares are approximate.", "A shell's centre is the mean energy of the middle 80% of its filled states, over all its element's atoms, and its marks are the means around their 10% and 90% points. Its count includes its share of the bonds, so a formally empty shell has one too.", "Energies are from the valence-band top, and states are counted down to −12 eV. A shell may have gaps between its marks, so its centre is a mean and needn't be a level. Weight in a distant band can pull a mark far out, and the centre too.", "The shares of the highest filled and the lowest empty state are means over any states that are degenerate with them. Those within 0.3 eV can differ, since a flatter band nearby can outweigh that state.", "The rest of the states lies in shells that aren't named, such as most elements' outer s, or in no orbital, as between the atoms.", "The remaining notes are on the crystal's structure and ground state.", "In a crystal of molecules, the gap in r²SCAN+rVV10 was typically 35 to 45% narrower than by G₀W₀ in our tests."], "caution": "Some of these results are doubtful; see the notes after them.", "structure": {"cell": {"a": 4.641, "b": 14.476, "c": 11.655, "beta": 100.96}, "sites": [["C", "4e", 0.0268, 0.0822, 0.2105], ["C", "4e", 0.1746, 0.5046, 0.6808], ["C", "4e", 0.1918, 0.2116, 0.5007], ["C", "4e", 0.347, 0.1202, 0.5033], ["C", "4e", 0.3523, 0.6819, 0.3887], ["H", "4e", 0.0198, 0.562, 0.666], ["H", "4e", 0.0067, 0.2105, 0.4263], ["H", "4e", 0.0836, 0.5734, 0.2153], ["H", "4e", 0.1028, 0.2193, 0.5802], ["H", "4e", 0.1771, 0.1408, 0.2282], ["H", "4e", 0.2689, 0.005, 0.1028], ["H", "4e", 0.3505, 0.523, 0.7535], ["H", "4e", 0.3192, -0.0051, 0.5531], ["O", "4e", 0.1978, 0.6052, 0.3909], ["O", "4e", 0.2295, 0.0579, 0.5617], ["O", "4e", 0.4528, 0.6047, 0.0494], ["S", "4e", 0.3207, 0.7422, 0.7822], ["S", "4e", 0.4025, 0.1891, 0.9773]], "relaxed_in": "r²SCAN+rVV10", "starting_structure": "a measured one from the Crystallography Open Database"}, "values": {"filled_shells": {"C 2p": {"electrons_per_atom": 2.6, "centre_eV": -5.28, "lower_mark_eV": -8.5, "upper_mark_eV": -2.8}, "H 1s": {"electrons_per_atom": 0.6, "centre_eV": -5.49, "lower_mark_eV": -10.2, "upper_mark_eV": -2.8}, "O 2p": {"electrons_per_atom": 4.5, "centre_eV": -4.69, "lower_mark_eV": -9.0, "upper_mark_eV": -1.6}, "S 3p": {"electrons_per_atom": 4.0, "centre_eV": -2.04, "lower_mark_eV": -6.3, "upper_mark_eV": -0.1}}, "shares_within_0.3_eV_of_the_valence_band_top_percent": {"S 3p": 91, "O 2p": 3, "C 2p": 3, "H 1s": 1, "the rest": 2}, "shares_within_0.3_eV_of_the_conduction_band_bottom_percent": {"C 2p": 46, "S 3p": 33, "O 2p": 12, "H 1s": 2, "the rest": 8}, "shares_of_the_highest_filled_state_percent": {"S 3p": 93, "O 2p": 3, "C 2p": 3, "the rest": 1}, "shares_of_the_lowest_empty_state_percent": {"C 2p": 46, "S 3p": 33, "O 2p": 11, "H 1s": 1, "the rest": 9}}, "ground_state": {"method": "r²SCAN+rVV10", "program": "our DFT code", "energy_above_hull_meV_per_atom": 175, "magnetic_order": "none"}, "notes_on_the_results": {"notes": ["What a shell has below the lowest energy that is counted, as in the 2s bands of N, O and F, is left out, so its count can be short. That limit may run through a band here, so the marks and centres of H 1s may depend on it.", "The remaining notes are on the crystal's structure and ground state.", "Its volume ends 6% smaller than in the measured structure from which it began. The calculation leaves out thermal and zero-point expansion."]}, "run_times": {"this_property": ["Our DFT code, r²SCAN+rVV10 single point with density of states (72 atoms, 54 k-points, 240-point k-mesh for the density of states): 3.6 min on 16 vCPUs (Intel Xeon)."]}}